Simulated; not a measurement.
{"formula": "HgScPuO6", "space_group": "P-31c", "property": "Bader charges", "method": {"name": "r²SCAN, with Bader's analysis of the density", "program": "our DFT code", "known_error": "In our tests on over 100 crystals, our DFT code's and VASP's mean charges of an element differed by 0.01 e in the median, and by about 0.3 e at most, in perchlorates, where our DFT code's match a calculation with all the electrons."}, "notes": ["A Bader charge is not an oxidation state: in a salt it's usually smaller, and in an alloy it also counts how the atoms share the space.", "Our own script averages the atoms' charges, and gives any maximum of the density on a bond between two like atoms of a non-metal or metalloid to those atoms.", "The values leave out spin–orbit coupling.", "The remaining notes are on the crystal's structure and ground state.", "A partly filled 5f shell has several states in r²SCAN, and a calculation can end in one that is up to 0.1 eV per atom above the lowest, with another gap and another ranking of the magnetic orders.", "r²SCAN puts the filled 5f levels of plutonium too high and the empty ones too low, so the real gap may be much wider than r²SCAN's, as it was by 1.5 to 2 eV in our tests of three dioxides.", "With spin–orbit coupling a gap in r²SCAN is usually too narrow, so it needn't be nearer the real one than the gap without.", "r²SCAN can choose the wrong magnetic order, or give one to a crystal that really has none."], "caution": "The crystal's structure or ground state is in some doubt; see the notes after the results.", "structure": {"cell": {"a": 5.504, "c": 9.452}, "sites": [["Hg", "2b", 0, 0, 0], ["Sc", "2c", "1/3", "2/3", 0.25], ["Pu", "2d", "2/3", "1/3", 0.25], ["O", "12i", 0.0149, 0.3691, 0.6384]], "relaxed_in": "r²SCAN", "starting_structure": "a calculated one from the Alexandria database"}, "values": {"mean_charges_e": {"Hg": 1.24, "Sc": 2.09, "Pu": 2.73, "O": -1.01}, "mean_basin_volumes_Å3": {"Hg": 18.4, "Sc": 8.6, "Pu": 13.1, "O": 14.0}}, "ground_state": {"method": "r²SCAN", "program": "our DFT code", "energy_above_hull_meV_per_atom": 109, "magnetic_order": "antiferromagnetic", "kind_of_order_is_decided_in_this_method": false}, "notes_on_the_results": {"notes": ["The remaining notes are on the crystal's structure and ground state.", "The ground state's moments on plutonium are the spins alone, without the orbital moments that spin–orbit coupling brings. The real moments on plutonium, and their order, may be quite different, or they may vanish.", "The magnetic order is undecided, since the lowest states are too close to rank with confidence.", "The gap depends on the order: in r²SCAN and on the same k-points, another state, with a net moment of 1.0 μB per formula unit, has a gap that is 0.10 eV narrower."]}, "run_times": {"this_property": ["Our DFT code, r²SCAN single point with Bader charges (18 atoms, 196 k-points, spin-polarised): 36 s on 16 vCPUs (Intel Xeon)."]}}